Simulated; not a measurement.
{"formula": "Y4ZnBi", "space_group": "F-43m", "property": "relaxed structure and formation energy", "method": {"name": "r²SCAN", "program": "our DFT code", "known_error": "On alloys and other crystals with few anions or none in our tests, it missed measured formation enthalpies by 0.05 eV per atom and volumes by 1.5% on average. Its competing phases and elements may have used any of our builds. Put on one zero, their energies agreed within 0.13 meV per atom in nine of ten, but about one magnetic run in fifty ended in another state."}, "notes": ["A learned potential took the relaxation's first steps, and DFT finished it. No distortion of lower symmetry was looked for, except any that an order of spins or orbitals brings, so the crystal may be unstable against one.", "The values with spin–orbit coupling rest on a further run, with no atom moved and the spins started along c. All the others leave it out. In our tests on six compounds, our DFT code and VASP differed by 0.01 eV per atom on average in the coupling's effect on the formation energy.", "The hull is built from a list of measured and predicted phases of these elements, in the same method. Most of those were relaxed by a learned potential and then loosely by DFT, which in a few left the potential's cell as it was.", "In our tests the cohesive energies of 22 transition metals missed by 0.4 eV per atom on average, and a compound carries its elements' errors in proportion.", "Without spin–orbit coupling, which lowers free atoms of Tl, Pb, Bi and Po, the cohesive energy is too high.", "The states at the Fermi level are averaged over about 0.1 eV.", "A label such as Y1 counts that element's sites, in the structure's order.", "The formation energy is relative to hcp Y (ferromagnetic in r²SCAN, unlike the real metal; the moments lower that metal by about 40 meV per Y atom), hcp Zn and rhombohedral Bi.", "Our list of phases has no other structure of this formula, so none was compared."], "caution": "Some of these results are doubtful; see the notes after them.", "values": {"formation_energy_eV_per_atom": -0.451, "energy_above_hull_meV_per_atom": 79, "cohesive_energy_eV_per_atom": 3.82, "band_gap_eV": 0.0, "states_at_fermi_level_per_eV_per_atom": 0.48, "unenhanced_sommerfeld_coefficient_mJ_per_K2_per_mol_of_atoms": 1.13, "density_g_per_cm3": 6.06, "volume_Å3_per_atom": 28.76, "magnetic_order": "ferromagnetic", "kind_of_order_is_decided_in_this_method": true, "net_moment_μB_per_formula_unit": 1.45, "formation_energy_with_spin_orbit_eV_per_atom": -0.438, "band_gap_with_spin_orbit_eV": 0.0, "states_at_fermi_level_with_spin_orbit_per_eV_per_atom": 0.48, "dimensions_of_bonding": 3, "is_polar": false, "nearest_neighbours_Å": {"Y–Zn": 3.0, "Y–Bi": 3.09}, "neighbours": {"Y1": "3 Zn at 3.01 Å, 3 Bi at 3.36 Å and 6 Y (3 at 3.57 and 3 at 3.68 Å) [distorted icosahedron]", "Y2": "2 Bi at 3.09 Å (162° apart), 2 Zn at 3.57 Å and 10 Y (2 at 3.57, 4 at 3.72 and 4 at 3.74 Å)", "Y3": "2 Zn at 3.00 Å (160° apart), 2 Bi at 3.60 Å and 10 Y (2 at 3.68, 4 at 3.70 and 4 at 3.72 Å)", "Zn": "9 Y (3 at 3.00, 3 at 3.01 and 3 at 3.57 Å)", "Bi": "9 Y (3 at 3.09, 3 at 3.36 and 3 at 3.60 Å)"}, "shortest_distances_of_other_pairs_Å": {"Bi–Bi": 3.81}, "lowest_mixture_of_other_formulas": [{"formula": "Y5ZnBi2", "space_group": "Pnma", "share_of_atoms": 0.667, "formation_energy_eV_per_atom": -0.692, "structure_is_by_analogy": true}, {"formula": "Y2Zn", "space_group": "Pnma", "share_of_atoms": 0.25, "formation_energy_eV_per_atom": -0.273, "structure_is_from": "OQMD"}, {"formula": "Y", "share_of_atoms": 0.083}], "energy_above_that_mixture_meV_per_atom": 79}, "structure": {"cell": {"a": 14.029}, "sites": [["Y", "16e", 0.1132, 0.1132, 0.1132], ["Y", "24f", 0.3113, 0, 0], ["Y", "24g", 0.5636, 0.25, 0.25], ["Zn", "16e", 0.899, 0.899, 0.899], ["Bi", "16e", 0.346, 0.346, 0.346]], "relaxed_in": "r²SCAN", "before_relaxation": {"source": "a calculated one from the Alexandria database", "space_group": "F-43m", "cell": {"a": 14.033}, "sites": [["Y", "16e", 0.1164, 0.1164, 0.1164], ["Y", "24f", 0.3104, 0, 0], ["Y", "24g", 0.5648, 0.25, 0.25], ["Zn", "16e", 0.9028, 0.9028, 0.9028], ["Bi", "16e", 0.3455, 0.3455, 0.3455]]}}, "notes_on_the_results": {"notes": ["DFT often gives a metal weak moments that the real one lacks, so this one's may not be real."]}, "run_times": {"relaxation_and_ground_state": ["The learned potential PET-MAD, first guess at the structure, which DFT may not use (24 atoms): 7 s on 4 vCPUs (AMD EPYC).", "Our DFT code, r²SCAN single point, 2 runs (24 atoms): 43 s (4×4×4 k-mesh, light settings) and 54 s (16 k-points, spin-polarised) on 4 vCPUs (Intel Xeon).", "Our DFT code, r²SCAN single point, 9 runs (spin-polarised): from 11 s (24 atoms, 4×4×4 k-mesh, light settings) to 5.7 min (48 atoms, 64 k-points) on 16 vCPUs, summing to 21 min.", "Our DFT code, r²SCAN relaxation (24 atoms, 4×4×4 k-mesh, spin-polarised, 4 steps): 21 s on 16 vCPUs (AMD EPYC).", "Our DFT code, r²SCAN single point with band energies, 3 runs (24 atoms, 128 k-points, spin-polarised): from 26 s (bands at 11 k-points) to 1.7 min (bands at 32 k-points) on 16 vCPUs, summing to 3.5 min.", "Our DFT code, r²SCAN single point with density of states (24 atoms, 3×3×3 k-mesh, 6×6×6 k-mesh for the density of states, spin-polarised): 39 s on 16 vCPUs (Intel Xeon).", "Our DFT code, r²SCAN+SOC single point with density of states (24 atoms, 3×3×3 k-mesh, 6×6×6 k-mesh for the density of states): 2.5 min on 16 vCPUs (Intel Xeon).", "Together these used 7.5 vCPU-hours."]}}